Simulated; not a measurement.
{"formula": "MgPSeS2", "space_group": "C2/m", "property": "lattice thermal conductivity", "of": {"temperature_K": 600}, "method": {"name": "the phonons' Boltzmann equation with three-phonon, four-phonon and isotope scattering, and wave-like tunnelling between branches, on forces from r²SCAN+rVV10", "program": "The DFT code, phono3py 4.13 and FourPhonon 1.3, with our own scripts for the force constants", "known_error": "In our test of r²SCAN+rVV10 near 300 K on 14 crystals of layers or chains, and none of molecules, it was typically a factor of 1.4 from the measured value, and mostly too high."}, "notes": ["Se and S are ordered here on sites with like surroundings, over which a real sample may mix them at random. The conductivity is the ordered model's. Scattering by disorder is left out, so the disordered alloy's may be several times lower, above all where it mixes unlike masses.", "The conductivity is a mean over directions, for the perfect lattice as it is at 0 K, whether or not that survives to this temperature.", "The force constants were fitted to the forces in 142 randomly displaced supercells, with Born charges found by perturbation theory with r²SCAN.", "Across weak bonds the value is the least sure: in three layered crystals, other random supercells moved it by 11 to 24%, and the ratio of the best direction to the worst by up to 37%.", "The strongest bonds set the cubic forces' share, which says little of a loosely held atom.", "The carriers' medians are weighted by the heat that each mode carries, and that of the free path needn't be the product of the other two. These medians follow whichever modes still carry the heat, so more scattering can raise them.", "The carriers' speed along a direction is only its part that way, and the figures that name no direction are of the mean.", "Branches are counted from the lowest at each wavevector.", "The phonons' mesh has 990 wavevectors, and a listed mode's share of the heat is that of all its equivalent wavevectors together. The modes nearest Γ also stand for the longer waves that the mesh misses, so their shares, and those of the lowest frequencies, depend on the mesh.", "Tunnelling between branches is in the conductivity, and is left out of the shares of the heat and of the medians.", "Wavevectors q are in the reciprocal axes of the conventional cell.", "The remaining notes are on the crystal's structure and ground state.", "The gap in r²SCAN+rVV10 is typically 20 to 30% too narrow, by our tests."], "values": {"conductivity_W_per_m_K": 2.9, "conductivity_by_axis_W_per_m_K": {"a": 4.0, "b": 3.8, "c": 1.1}, "principal_conductivities_W_per_m_K": [0.82, 3.8, 4.0], "isotopically_pure_conductivity_W_per_m_K": 2.9, "conductivity_in_100_nm_grains_W_per_m_K": 2.1, "conductivity_by_axis_within_one_100_nm_grain_W_per_m_K": {"a": 2.9, "b": 2.9, "c": 0.77}, "frequency_below_which_heat_is_carried_in_100_nm_grains_cm-1": {"50%": 55, "90%": 106}, "percent_of_heat_by_the_lowest_three_branches_in_100_nm_grains": 81, "lattice_thermal_diffusivity_mm2_per_s": 1.6, "isochoric_heat_capacity_MJ_per_m3_K": 1.8, "heat_carriers": {"median_free_path_nm": 30, "median_speed_km_per_s": 3.1, "median_lifetime_ps": 8.9, "percent_of_heat_capacity_that_carries_half_the_heat": 0.95}, "heat_carriers_along_the_best_direction": {"median_speed_km_per_s": 2.7, "median_lifetime_ps": 8.4, "percent_of_heat_capacity_that_carries_half_the_heat": 0.56}, "heat_carriers_along_the_worst_direction": {"median_speed_km_per_s": 1.8, "median_lifetime_ps": 16, "percent_of_heat_capacity_that_carries_half_the_heat": 0.13}, "frequency_below_which_heat_is_carried_cm-1": {"50%": 47, "90%": 94}, "percent_of_heat_by_frequency_cm-1": {"0 to 20": 8, "20 to 40": 28, "40 to 60": 30, "60 to 80": 18, "80 to 100": 7, "100 to 120": 1, "120 to 140": 1, "140 to 160": 1, "over 160": 4}, "percent_of_heat_by_branch": {"1": 26, "2": 29, "3": 31, "4": 7, "5": 1, "6": 0, "7 to 30": 7}, "modes_that_carry_the_most_heat": [{"branch": 3, "at": "q = (0, 1/5, 1/9)", "equivalent_wavevectors": 4, "frequency_cm-1": 39, "speed_km_per_s": 5.6, "lifetime_ps": 16, "percent_of_heat": 2.3}, {"branch": 3, "at": "q = (1/11, 0, 0)", "equivalent_wavevectors": 2, "frequency_cm-1": 29, "speed_km_per_s": 5.8, "lifetime_ps": 28, "percent_of_heat": 2.0}, {"branch": 3, "at": "q = (1/11, 0, −1/9)", "equivalent_wavevectors": 2, "frequency_cm-1": 30, "speed_km_per_s": 5.6, "lifetime_ps": 22, "percent_of_heat": 1.7}, {"branch": 3, "at": "q = (1/11, 1/5, 0)", "equivalent_wavevectors": 4, "frequency_cm-1": 46, "speed_km_per_s": 5.4, "lifetime_ps": 12, "percent_of_heat": 1.7}, {"branch": 3, "at": "q = (1/11, 1/5, −1/9)", "equivalent_wavevectors": 4, "frequency_cm-1": 46, "speed_km_per_s": 5.3, "lifetime_ps": 13, "percent_of_heat": 1.6}, {"branch": 3, "at": "q = (0, 1/5, 0)", "equivalent_wavevectors": 2, "frequency_cm-1": 38, "speed_km_per_s": 5.8, "lifetime_ps": 15, "percent_of_heat": 1.6}, {"branch": 1, "at": "q = (1/11, 0, −1/9)", "equivalent_wavevectors": 2, "frequency_cm-1": 16, "speed_km_per_s": 2.7, "lifetime_ps": 66, "percent_of_heat": 1.1}, {"branch": 3, "at": "q = (1/11, 0, 1/9)", "equivalent_wavevectors": 2, "frequency_cm-1": 31, "speed_km_per_s": 5.3, "lifetime_ps": 21, "percent_of_heat": 1.1}], "heat_capacity_weighted_anharmonic_linewidth_percent_of_frequency": 3.3, "cubic_forces_at_classical_thermal_displacements_percent_of_harmonic": 22, "four_phonon_percent_of_heat_carrying_phonons_scattering": 11, "tunnelling_percent_of_conductivity": 6}, "structure": {"cell": {"a": 6.222, "b": 10.607, "c": 6.987, "beta": 106.26}, "sites": [["Mg", "4g", 0, 0.1696, 0], ["P", "4i", 0.4397, 0, 0.836], ["Se", "4i", 0.2545, 0, 0.2606], ["S", "8j", 0.2409, 0.3385, 0.239]], "relaxed_in": "r²SCAN+rVV10", "starting_structure": "a calculated one from the Open Quantum Materials Database"}, "ground_state": {"method": "r²SCAN+rVV10", "program": "dft", "energy_above_hull_meV_per_atom": 5, "magnetic_order": "none"}, "notes_on_the_results": {"notes": ["The direction of the lowest principal value lies 2° from the normal to a and b.", "The conductivity would be 13% higher without four-phonon scattering, and 2% lower in the relaxation-time approximation.", "Our own correction for the longest sound waves, which phono3py's mesh samples poorly, gives 10% of the conductivity.", "The grains' walls are taken to scatter every phonon. The conductivity in grains includes 0.18 W/(m K) of tunnelling, which was calculated again with the walls' scattering added to the modes' widths. The values by axis within one grain include tunnelling.", "Tunnelling isn't calculated again for the mean values without four-phonon scattering and with one isotope of each element, but is held at 0.18 W/(m K).", "By the fitted force constants, the lowest optical mode at Γ is 72 cm⁻¹, with 58% of its kinetic energy on Se, 21% on S and 20% on Mg; and the lowest mode of the waves that double the cell, at q = (0, 0, 1/2), is 23 cm⁻¹, moving the atoms mostly along b, with 41% of its kinetic energy on Se, 31% on S, 16% on P and 13% on Mg. Under 40 cm⁻¹ the fit can be off by tens of cm⁻¹, and can hide a weak instability. A mode can be low because its atoms are heavy, so these shares needn't show which atom is held most loosely.", "A separate calculation of its harmonic spectrum, by frozen waves, found no imaginary mode at its own wavevectors."]}, "run_times": {"this_property": ["Drawing of randomly displaced supercells: 1 s on 4 vCPUs (Intel Xeon).", "r²SCAN+rVV10 single point, 136 runs: from 7 s (30 atoms, 12 k-points) to 29 s (50 atoms, 9 k-points) on 16 vCPUs, summing to 26 min.", "r²SCAN+rVV10 single point, 10 runs (30 atoms): from 10 s (2×2×2 k-mesh) to 21 s (9 k-points) on 4 vCPUs (AMD EPYC), summing to 2.8 min.", "r²SCAN DFPT permittivity and Born charges with their ground state (10 atoms, 84 k-points, further k-points of its own for the field's response): 22 s on 16 vCPUs (AMD EPYC).", "phono3py and FourPhonon, phonon Boltzmann transport with three-phonon scattering and randomly sampled four-phonon processes, after a fit of force constants to given forces (10 atoms, 990 three-phonon q-points): 5.1 min on 16 vCPUs (AMD EPYC).", "Together these used 8.6 vCPU-hours."]}}